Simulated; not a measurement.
{"material": "amorphous Ta₇₄Hf₂₆ oxide", "family": "optical oxide films and glasses", "design": {"base": "Ta", "second": "Hf", "second_percent": 26, "third": null, "third_percent": 0, "fourth": null, "fourth_percent": 0}, "nominal_atomic_percent": {"Hf": 7.72, "O": 70.33, "Ta": 21.96}, "method": "One cell of this glass, which learned potentials quenched from the melt and DFT then relaxed. One cell's values scatter about the glass's. Springs kept the hot anions from pairing. So fast a quench leaves more disorder than a real glass has, and the composition may really crystallise or unmix. VASP then calculated the cells in r²SCAN+rVV10 at one k-point, without spin. A cell counts as relaxed if no force is over 0.15 eV/Å. A learned potential proposes how the ions follow a strain or a field, and directions in which it slides are pinned. That can leave one cell's modulus a fifth too high. The moduli are Voigt's averages, an upper bound. Neighbours are counted within 1.32 times the cation's usual distance to its three nearest anions, and their means are over the cations. The mean bond length averages each kind of bond's median. The formation energy is from the elements' crystals and molecules, whose runs had their own cutoff and k-meshes, with no correction. The electrons' responses are plain r²SCAN's. The spectrum is of independent electrons on a finer mesh, with the empty bands raised by HSE06's shift. Tauc's line is fitted where α is 30,000 to 200,000 per cm, and no gap is given where it ends well below the cells' lowest transitions. The index is at 633 nm, from ε∞ in a finite field, with that spectrum's dispersion.", "check_against_measurements": {"summary": "Against measurements on dense films and bulk glasses of oxides and oxynitrides, this method's mean error, and its root-mean-square error in a change, were: density 1% low and 5% (45 cases); Young's modulus 18% low and 21% (29 cases); index 1% high and 3% (34 cases); dielectric constant κ 3% low and 37% (76 cases); Tauc gap 13% low and 23% (31 cases, and 1 with no value). Over amorphous materials of all sorts, they were 1% high and 2% for 50 bond lengths, and 1% high and 13% for 53 coordination numbers. No formation energy or thermal conductivity was compared.", "properties": {"density": {"bar": "met", "least_change_taken_as_resolved": "12%"}, "Young's modulus": {"bar": "missed, with an error in a change of 21% (23% among films), against a bar of 11% and 64% for predicting no change", "least_change_taken_as_resolved": "26%"}, "refractive index": {"bar": "missed, with an error in a change of 4.1% among films, against a bar of 3.5% and 19% for predicting no change", "least_change_taken_as_resolved": "7%"}, "dielectric constant κ": {"bar": "missed, with an error in a change of 37% (45% among films), against a bar of 15% and 90% for predicting no change", "least_change_taken_as_resolved": "57%"}, "Tauc gap": {"bar": "missed, with an error in a change of 23%, against a bar of 9% and 39% for predicting no change", "least_change_taken_as_resolved": "26%"}, "mean bond length": {"bar": "missed, with an error in a change of 2.7% among films, against a bar of 2% and 22% for predicting no change", "least_change_taken_as_resolved": "4%"}, "mean coordination number": {"bar": "missed, with an error in a change of 13% (15% among films), against a bar of 10% and 69% for predicting no change", "least_change_taken_as_resolved": "17%"}}}, "atoms_in_the_cell": {"Hf": 8, "O": 71, "Ta": 22}, "density_g_per_cm3": 8.119, "youngs_modulus_gpa": 107.921, "mean_coordination": 6.167, "mean_bond_length_angstrom": 2.017, "formation_energy_ev_per_atom": -3.184, "static_dielectric_constant": 16.721, "refractive_index": 2.111, "tauc_gap_ev": 4.613, "bulk_modulus_gpa": 98.086, "shear_modulus_gpa": 40.984, "electronic_dielectric_constant": 4.283, "hse06_gap_between_levels_at_gamma_ev": 4.557, "failures": [], "structure_from_the_learned_potential": {"cubic_cell_side_angstrom": 11.277, "positions_angstrom": {"Hf": [[6.088, 2.101, 8.788], [10.398, 11.131, 4.581], [11.27, 3.477, 9.331], [2.234, 1.912, 7.367], [1.118, 8.558, 8.867], [5.371, 8.898, 3.6], [9.211, 7.861, 3.68], [5.958, 5.352, 10.988]], "O": [[0.972, 1.857, 1.21], [7.788, 3.175, 1.599], [9.8, 5.884, 0.196], [9.057, 5.642, 3.275], [10.23, 0.258, 0.607], [1.825, 6.511, 0.267], [6.441, 9.233, 11.06], [9.718, 1.267, 3.202], [6.762, 9.873, 2.435], [9.607, 0.999, 6.037], [1.827, 10.825, 0.771], [10.148, 3.388, 1.226], [8.074, 1.988, 8.351], [11.077, 7.242, 4.226], [5.727, 9.5, 8.521], [2.092, 6.47, 8.69], [8.864, 7.497, 5.888], [3.838, 10.165, 6.82], [9.295, 9.812, 3.789], [0.622, 10.341, 9.646], [4.612, 4.613, 4.029], [3.865, 4.768, 9.986], [1.633, 1.639, 9.717], [0.046, 2.403, 7.571], [7.555, 0.766, 1.158], [7.661, 6.3, 9.994], [3.14, 3.554, 6.375], [10.146, 5.102, 8.936], [8.552, 8.436, 9.197], [1.306, 0.149, 6.977], [7.62, 9.644, 6.611], [5.199, 6.931, 9.78], [7.262, 5.797, 1.166], [1.667, 8.709, 6.92], [1.344, 8.633, 2.014], [3.289, 9.487, 4.178], [5.327, 4.167, 1.452], [5.422, 1.359, 2.423], [3.155, 1.05, 5.609], [4.383, 6.346, 0.684], [9.852, 7.969, 1.784], [11.115, 7.801, 10.523], [5.47, 8.425, 5.643], [5.402, 2.495, 5.051], [10.572, 9.7, 6.091], [2.438, 6.132, 3.606], [4.302, 9.961, 1.795], [1.041, 5.484, 6.024], [5.929, 0.688, 7.361], [6.373, 3.417, 10.435], [6.614, 5.365, 5.561], [2.664, 4.242, 1.822], [3.016, 0.748, 2.998], [5.509, 10.88, 4.745], [3.866, 2.126, 8.737], [7.178, 7.765, 3.933], [3.976, 2.381, 0.298], [2.814, 8.516, 9.982], [1.071, 10.63, 4.141], [5.811, 3.614, 7.551], [9.534, 10.681, 8.295], [4.712, 7.189, 2.991], [1.225, 3.917, 10.911], [0.563, 3.775, 3.613], [4.089, 5.844, 6.599], [0.243, 5.676, 2.067], [1.85, 3.837, 8.424], [10.591, 7.704, 8.126], [5.777, 0.867, 10.843], [6.793, 7.212, 7.678], [10.333, 1.806, 9.851]], "Ta": [[0.905, 3.614, 1.708], [5.76, 10.242, 6.762], [5.968, 2.402, 0.944], [0.62, 0.432, 10.921], [8.82, 4.948, 1.628], [2.216, 10.161, 5.899], [4.497, 1.098, 4.234], [9.686, 1.21, 7.889], [9.564, 6.704, 9.735], [0.237, 7.406, 1.144], [2.43, 5.27, 7.207], [6.63, 8.129, 9.393], [0.757, 5.67, 4.085], [5.093, 4.216, 5.912], [2.999, 3.084, 10.247], [3.221, 6.736, 10.401], [2.42, 10.286, 2.551], [5.99, 10.599, 0.944], [4.032, 5.483, 2.528], [9.361, 9.011, 7.248], [9.227, 1.591, 1.504], [6.954, 7.172, 5.825]]}}, "structure_relaxed_by_dft": {"cubic_cell_side_angstrom": 11.021, "positions_angstrom": {"Hf": [[5.886, 2.118, 8.617], [9.796, 10.508, 4.305], [10.853, 3.462, 9.45], [1.994, 1.957, 7.253], [1.321, 8.32, 8.557], [5.039, 8.927, 3.521], [8.632, 7.256, 3.041], [6.258, 5.272, 0.141]], "O": [[0.686, 1.027, 1.58], [7.956, 3.082, 1.17], [9.854, 4.768, 10.756], [9.4, 5.129, 3.447], [9.916, 10.656, 0.459], [2.294, 6.449, 0.792], [6.228, 8.953, 10.794], [9.27, 0.896, 3.005], [6.498, 9.677, 2.342], [8.978, 0.939, 5.622], [2.096, 10.701, 0.222], [10.257, 2.945, 1.756], [7.896, 2.373, 8.166], [10.86, 7.186, 3.304], [5.752, 9.006, 8.189], [2.073, 6.34, 8.678], [8.724, 7.063, 5.089], [3.674, 10.18, 6.726], [9.052, 9.141, 3.177], [0.451, 9.981, 9.173], [4.654, 5.126, 3.99], [3.614, 4.656, 9.946], [1.396, 1.582, 9.344], [10.739, 2.416, 7.569], [7.376, 0.721, 0.988], [7.747, 6.166, 10.002], [2.758, 3.641, 6.225], [10.226, 5.187, 8.483], [8.641, 8.394, 9.481], [0.971, 0.269, 6.765], [7.474, 9.32, 6.118], [5.331, 6.558, 9.564], [7.58, 5.685, 1.628], [1.71, 8.589, 6.608], [1.23, 8.861, 1.837], [3.178, 10.1, 3.909], [5.488, 4.027, 1.618], [5.31, 1.263, 2.336], [2.895, 1.146, 5.506], [4.693, 6.339, 0.846], [9.63, 6.874, 1.12], [0.282, 7.361, 10.436], [5.219, 8.305, 5.5], [4.951, 2.725, 4.79], [10.176, 9.382, 5.991], [2.064, 5.923, 3.591], [4.028, 10.072, 1.613], [0.582, 5.588, 5.938], [6.108, 0.629, 7.321], [6.201, 3.461, 10.201], [6.365, 5.499, 5.87], [2.803, 4.013, 2.065], [2.653, 1.449, 2.838], [5.426, 10.838, 4.691], [3.689, 2.006, 8.503], [6.673, 7.481, 3.652], [3.961, 2.284, 0.344], [3.011, 8.345, 9.744], [0.792, 10.524, 3.986], [5.406, 3.592, 7.376], [9.001, 10.625, 8.151], [3.859, 7.546, 2.903], [1.244, 3.36, 0.047], [0.737, 3.496, 3.86], [3.681, 5.906, 6.541], [0.324, 5.112, 1.878], [1.641, 3.815, 8.404], [10.44, 7.632, 8.029], [5.676, 0.868, 10.407], [7.645, 7.326, 7.529], [10.03, 1.811, 10.323]], "Ta": [[1.262, 2.932, 2.121], [5.538, 10.046, 6.591], [5.999, 2.368, 0.896], [0.448, 0.243, 10.497], [9.249, 4.622, 1.573], [2.01, 10.203, 5.648], [4.245, 1.214, 4.056], [9.187, 1.327, 7.38], [9.677, 6.558, 9.666], [0.558, 7.117, 1.422], [2.017, 5.24, 7.088], [6.758, 7.873, 9.3], [0.325, 5.417, 4.031], [4.779, 4.423, 5.838], [2.892, 2.929, 10.075], [3.447, 6.604, 10.257], [2.065, 10.568, 2.171], [5.751, 10.431, 0.841], [3.723, 5.676, 2.522], [9.039, 8.888, 7.346], [9.199, 1.271, 1.225], [6.941, 7.258, 5.606]]}}, "run_times": ["melt and quench on the learned potential PET-MAD-S 1.6 (with VASP's single points, to correct its pressure), 6 runs (98 to 101 atoms): 5,950 to 6,920 s each on 4 vCPUs (AMD EPYC).", "r²SCAN+rVV10 relaxation in VASP, 6 runs (98 to 101 atoms): 544 to 2,208 s each on 16 vCPUs (AMD EPYC, Intel Xeon).", "r²SCAN response to a field in VASP, 4 runs (98 to 101 atoms): 1,351 to 2,554 s each on 16 vCPUs (AMD EPYC, Intel Xeon).", "r²SCAN+rVV10 force constants in VASP, 4 runs (98 to 101 atoms): 688 to 863 s each on 16 vCPUs (AMD EPYC).", "r²SCAN+rVV10 elastic constants in VASP, 6 runs (98 to 101 atoms): 892 to 2,229 s each on 16 vCPUs (AMD EPYC, Intel Xeon).", "HSE06 levels in VASP, 4 runs (98 to 101 atoms): 220 to 364 s each on 16 vCPUs (AMD EPYC, Intel Xeon).", "r²SCAN optical spectrum in VASP, 4 runs (98 to 101 atoms): 590 to 895 s each on 16 vCPUs (AMD EPYC)."]}